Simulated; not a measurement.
{"material": "A free film of rutile (P4₂/mnm) TiO2 with (001) faces, 10 layers of cations thick, in a 2×2 cell, at its crystal's own lattice, with 2 × (3 O replaced by 2 N) on each face of the cell", "series": ["A free film of rutile (P4₂/mnm) TiO2 with (001) faces, 10 layers of cations thick, in a 2×2 cell, at its crystal's own lattice, with both faces ended alike. What changes is the ending."], "method": "Plane-wave PAW DFT in VASP 6.6.1, with static nuclei and a 600 eV cutoff, on a neutral periodic film of Ti40O68N8 with 14 Å of vacuum and a dipole correction. It was cut from the crystal's r²SCAN+rVV10 structure (indexed on a cell of 4.584, 4.584 and 2.951 Å at 90.0°, 90.0° and 90.0°), with a face of 9.168 × 9.168 Å at 90.0°. Energies are on a 1×1 k-mesh that is shifted off Γ. Levels are on a 2×2 one with Γ, which can miss a band's edge, and so are HSE06's energies, as differences from r²SCAN+rVV10's. One-shot HSE06 is HSE06's energy and levels on r²SCAN+rVV10's orbitals, without self-consistency. There is no vibrational energy, substrate or electrode. The learned potential PET-MAD, with an electrostatic term of ours, relaxed 1026 arrangements of a face on 1 cut of the crystal, with the inside held, and then 48 whole films. With its steps, r²SCAN+rVV10 relaxed 7 structures, and this is the lowest that keeps the phase. The others ended +0.09, +0.19, +0.41, +0.49, +0.55 and +0.57 eV from it. No larger cell was searched, and no other phase unless the film fell into it. Its cations were cut only as they can be in the face's smallest cell. Every atom was free, with no symmetry. The other functionals' values are single points on that structure and on its crystal's. By our own marks, a film keeps its phase if at most a twentieth of its middle layers' bonds break, as few are new, and as vectors they lie within 0.35 Å of the crystal's on average. A bond that moves by over 1.2 Å counts as broken.", "known_errors": ["We have no measured energy for this sort of ending.", "The crystals' ionisation energies in HSE06, one-shot or self-consistent, against 9 from photoemission on oxides and GaN: 7% off on average (our mark is 10%), and 3 are too large in size; the changes between them are 71% off (mark 50%), and 24 of 27 go the right way. This missed our marks.", "A search with twice the effort, from another seed, found a lower form, by over 0.02 J/m², in 3 of 34 films with an ending or moved ions that keep their phase. The largest gain was 0.09 J/m², or 8% of their mean surface energy.", "The records give the forms so found, but a film with no such start may have missed as much.", "In PBEsol, Quantum ESPRESSO's energies for each area differ from VASP's by 1.1% on average, in 82 of our bare films.", "On average over the 83 of our bare TiO2 films that had both, one-shot HSE06 differs from self-consistent HSE06 by 1.2% in the energy for each area, -0.04 eV (-0.4%) in the ionisation energy and +0.40 eV (+10.1%) in the gap.", "All these functionals put the anatase, brookite and α-PbO₂-type crystals under rutile, but calorimetry has the first two 27 and 7 meV per cation over it (Ranade et al., 2002), so comparisons of TiO2's phases are biased against rutile."], "thickness_at_the_crystal's_density_nm": 1.48, "r²SCAN+rVV10_phase": "Of the 144 bonds that its middle has as cut, it has broken 4, and it has made 0 new. As vectors they lie 0.19 Å from the crystal's. The coordination there is 5.8. So it keeps its phase.", "energies": {"about": "The film's energy over that of its crystal and the gases, for the area of its two faces, so it's their mean. The cell takes up 8 NH3 and gives off 12 H2O, as free molecules at 0 K.", "surface_energy_J_per_m2": {"r²SCAN+rVV10": 3.547, "r²SCAN": 3.271, "PBEsol": 2.951, "LDA": 3.365, "one-shot HSE06": 2.997, "spread_as_percent_of_the_main_value": 17}, "the_compound's_usual_phase": "rutile (P4₂/mnm)", "the_film's_energy_over_that_phase's_crystal_and_the_gases_meV_per_cation": {"r²SCAN+rVV10": 930.3, "r²SCAN": 858.0, "PBEsol": 773.9, "LDA": 882.5, "one-shot HSE06": 786.2}, "coverage": "2.38 × (3 O replaced by 2 N) per nm²", "energy_of_the_change_from_the_bare_film_eV": {"for": "each (3 O replaced by 2 N)", "r²SCAN+rVV10": 4.924, "r²SCAN": 4.817, "PBEsol": 4.297, "LDA": 4.659, "one-shot HSE06": 4.412, "methods_agree_on_the_sign": "yes"}}, "r²SCAN+rVV10_stress": {"about": "The film's stress beyond its crystal's, as the mean of its two faces. It's positive where a face would shrink, and x is along the cell's first axis.", "surface_stress_N_per_m": {"xx": 1.9, "yy": 1.84, "xy": -0.09}}, "levels_eV": {"the_top's_vacuum_over_the_bottom's": {"r²SCAN+rVV10": -0.01, "r²SCAN": -0.01, "PBEsol": -0.01, "LDA": -0.01}, "about_the_edges": "Against the vacuum beside each face. The film's own edges are its last filled and first empty levels, wherever in the film they lie. The crystal's edges are those of the bulk, placed by the mean potential at the middle layers' cations, so they leave out surface states and confinement.", "the_film's_own_edges": {"r²SCAN+rVV10": {"top": {"ionisation_energy": 6.19, "electron_affinity": 3.75}, "bottom": {"ionisation_energy": 6.2, "electron_affinity": 3.76}, "gap": 2.44}, "one-shot HSE06": {"top": {"ionisation_energy": 6.81, "electron_affinity": 2.89}, "bottom": {"ionisation_energy": 6.81, "electron_affinity": 2.9}, "gap": 3.91}}, "the_crystal's_edges": {"r²SCAN+rVV10": {"top": {"ionisation_energy": 6.02, "electron_affinity": 3.8}, "bottom": {"ionisation_energy": 6.03, "electron_affinity": 3.81}, "gap": 2.22}, "one-shot HSE06": {"top": {"ionisation_energy": 6.7, "electron_affinity": 2.88}, "bottom": {"ionisation_energy": 6.71, "electron_affinity": 2.89}, "gap": 3.82}}, "change_in_the_crystal's_ionisation_energy_from_the_bare_film_as_the_faces'_mean": {"r²SCAN+rVV10": 0.06, "one-shot HSE06": 0.06, "methods_agree_on_the_sign": "yes"}}, "r²SCAN+rVV10_structure": {"about": "Coordinations are Hoppe's effective ones, with their weighted bond lengths. An anion's charge is Bader's, with its hydrogens'. A face's anions are those down to 1.2 Å under its outer layer of cations.", "space_group_within_0.05_A": "P1", "its_cut_leaves_two_like_faces": true, "the_crystal": {"coordination": 6.0, "bond_A": 1.954, "bader_charge_e": 2.37, "anions": ["16 O on 3 cations at 1.95 Å, -1.18 e"]}, "layers_of_cations_from_the_top": {"coordination": [3.6, 4.5, 5.7, 5.7, 5.8, 5.8, 5.7, 5.7, 4.5, 3.6], "bond_A": [1.874, 1.912, 1.955, 1.945, 1.947, 1.947, 1.945, 1.955, 1.915, 1.872], "bader_charge_e": [2.14, 2.18, 2.32, 2.35, 2.36, 2.36, 2.36, 2.32, 2.18, 2.14]}, "spacings_between_them_A": [1.505, 1.406, 1.552, 1.411, 1.55, 1.411, 1.551, 1.407, 1.51], "their_changes_from_the_crystal's_percent": [2.0, -4.7, 5.2, -4.4, 5.1, -4.4, 5.2, -4.6, 2.3], "each_face's_anions_and_any_foreign_ones_inside": {"top": ["2 N on 3 cations at 1.95 Å, -1.42 e", "1 N on 4 cations at 2.10 Å, -1.51 e", "2 O on 2 cations at 1.93 Å, -1.19 e", "2 O on 3 cations at 2.02 Å, -1.21 e"], "bottom": ["2 N on 3 cations at 1.95 Å, -1.42 e", "1 N on 4 cations at 2.09 Å, -1.52 e", "2 O on 2 cations at 1.93 Å, -1.19 e", "2 O on 3 cations at 2.02 Å, -1.21 e"], "inside": ["2 N on 3 cations at 1.93 Å, -1.41 e"]}, "cell_A": [[9.168, 0.0, 0.0], [0.0, 9.168, 0.0], [0.0, 0.0, 28.6]], "fractional_positions": {"O": "0.4661 0.7355 0.7549; 0.0333 0.2717 0.7513; 0.1278 0.9764 0.7370; 0.3875 0.0435 0.7310; 0.3371 0.3185 0.6893; 0.6587 0.1546 0.6840; 0.6230 0.6422 0.6764; 0.8673 0.3548 0.6750; 0.3909 0.8465 0.6710; 0.1285 0.1464 0.6701; 0.3904 0.5682 0.6332; 0.9009 0.0715 0.6319; 0.6112 0.9196 0.6297; 0.5979 0.3814 0.6282; 0.1152 0.4191 0.6281; 0.8966 0.6060 0.6271; 0.4043 0.1092 0.6256; 0.1158 0.8964 0.6223; 0.8583 0.3390 0.5794; 0.6463 0.6537 0.5790; 0.3611 0.8384 0.5781; 0.1591 0.6508 0.5774; 0.6613 0.1475 0.5773; 0.1473 0.1588 0.5773; 0.8462 0.8475 0.5771; 0.3496 0.3459 0.5746; 0.6032 0.4017 0.5277; 0.9036 0.5960 0.5269; 0.1029 0.9014 0.5261; 0.4017 0.0945 0.5258; 0.4059 0.5943 0.5257; 0.0992 0.4019 0.5254; 0.9072 0.0961 0.5242; 0.5997 0.9008 0.5241; 0.6545 0.1529 0.4759; 0.8503 0.8449 0.4754; 0.1573 0.6517 0.4748; 0.8494 0.3483 0.4741; 0.6565 0.6472 0.4739; 0.3498 0.3449 0.4737; 0.3499 0.8481 0.4728; 0.1553 0.1481 0.4724; 0.4056 0.5948 0.4247; 0.1009 0.4048 0.4230; 0.9033 0.0914 0.4230; 0.6035 0.9065 0.4222; 0.5921 0.3928 0.4222; 0.9130 0.6071 0.4216; 0.0972 0.8916 0.4208; 0.4119 0.1042 0.4204; 0.8540 0.3620 0.3782; 0.6417 0.6499 0.3739; 0.1451 0.1414 0.3726; 0.3691 0.8439 0.3718; 0.3313 0.3603 0.3709; 0.8310 0.8565 0.3701; 0.6795 0.1472 0.3681; 0.1826 0.6360 0.3670; 0.6055 0.3750 0.3296; 0.9040 0.6367 0.3287; 0.3962 0.1125 0.3247; 0.1080 0.8685 0.3234; 0.5973 0.9048 0.3155; 0.4314 0.5827 0.3104; 0.7073 0.6330 0.2685; 0.7746 0.3729 0.2623; 0.4793 0.2785 0.2484; 0.0166 0.7112 0.2451", "N": "0.8666 0.5657 0.7439; 0.6171 0.4343 0.7367; 0.1550 0.7234 0.6927; 0.8664 0.8180 0.6852; 0.9326 0.1122 0.3149; 0.0236 0.3985 0.3077; 0.3161 0.8627 0.2633; 0.1850 0.1120 0.2559", "Ti": "0.6556 0.6284 0.7381; 0.8397 0.3693 0.7351; 0.3177 0.8397 0.7291; 0.1903 0.1773 0.7273; 0.9662 0.6384 0.6887; 0.0295 0.9453 0.6780; 0.5030 0.4463 0.6779; 0.4992 0.0382 0.6745; 0.7674 0.2254 0.6334; 0.2602 0.7321 0.6314; 0.7418 0.7659 0.6306; 0.2427 0.2711 0.6270; 0.9972 0.4941 0.5813; 0.0052 0.0082 0.5758; 0.5021 0.5036 0.5757; 0.5016 0.9941 0.5725; 0.7493 0.2486 0.5287; 0.2478 0.7507 0.5282; 0.7607 0.7448 0.5279; 0.2557 0.2512 0.5233; 0.0042 0.4904 0.4752; 0.5021 0.4980 0.4733; 0.0060 0.0043 0.4726; 0.5037 0.9945 0.4702; 0.7595 0.7436 0.4262; 0.2473 0.7494 0.4251; 0.7464 0.2494 0.4249; 0.2562 0.2427 0.4179; 0.4779 0.4890 0.3711; 0.0179 0.5062 0.3704; 0.9844 0.9879 0.3693; 0.5276 0.0141 0.3662; 0.7127 0.7447 0.3248; 0.3020 0.7495 0.3226; 0.8084 0.2776 0.3218; 0.1125 0.2119 0.3111; 0.5748 0.4348 0.2719; 0.9113 0.5633 0.2709; 0.3814 0.0842 0.2648; 0.1224 0.9011 0.2616"}}, "run_times": ["a search of the faces with the learned potential PET-MAD, 5 runs (30 to 116 atoms): 91 to 1,181 s each on 16 vCPUs (AMD EPYC, Intel Xeon).", "relaxations with the learned potential PET-MAD (116 atoms): 67 s on 8 vCPUs (AMD EPYC).", "a film's PBEsol single point in Quantum ESPRESSO (30 atoms): 217 s on 16 vCPUs (AMD EPYC).", "a crystal's PBEsol single point in Quantum ESPRESSO (6 atoms): 32 s on 8 vCPUs (AMD EPYC)."]}